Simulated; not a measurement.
{"formula": "CaCoBN", "space_group": "P4/nmm", "property": "plasma frequency and Fermi velocity", "method": {"name": "r²SCAN", "program": "The DFT code and BoltzTraP2 26.3.1", "known_error": "In our tests on 28 metals, its plasma frequencies missed the measured ones by 13% in the median and were mostly too high, most of all in the magnets Fe and FeSn, at 1.7 and 2.6 times the measured."}, "notes": ["BoltzTraP2 interpolated the bands from 1810 irreducible k-points. The sums over the Fermi surface are at 300 K, without spin–orbit coupling. The plasma frequency is Drude's, unscreened. All electrons are taken to have one mean free path λ, which isn't calculated. Correlations that make electrons heavier are left out.", "These are the figures of the magnetic order that is given, and can change much with that order.", "The remaining notes are on the crystal's structure and ground state.", "r²SCAN can give a metal moments that are too large, or that the real one lacks, and can choose the wrong order.", "r²SCAN puts the magnetic metals Cr, Fe and Co too low in energy beside many of their compounds, so this crystal's energy above the hull may be too high."], "caution": "The crystal's structure or ground state is in some doubt; see the notes after the results.", "structure": {"origin_choice": 2, "cell": {"a": 3.46, "c": 7.863}, "sites": [["Ca", "2c", 0.25, 0.25, 0.3444], ["Co", "2a", 0.75, 0.25, 0], ["B", "2c", 0.25, 0.25, 0.8328], ["N", "2c", 0.25, 0.25, 0.6577]], "relaxed_in": "r²SCAN", "starting_structure": "a calculated one from the Alexandria database"}, "values": {"plasma_frequency_eV": 2.46, "rms_fermi_velocity_1e5_m_per_s": 2.89, "resistivity_times_mean_free_path_1e-16_ohm_m2": 25.1, "lowest_plasma_frequency_eV": 0.36, "highest_plasma_frequency_eV": 3.0, "resistivity_times_mean_free_path_along_best_axis_1e-16_ohm_m2": 16.9, "resistivity_times_mean_free_path_along_worst_axis_1e-16_ohm_m2": 924}, "ground_state": {"method": "r²SCAN", "program": "dft", "energy_above_hull_meV_per_atom": 47, "magnetic_order": "antiferromagnetic"}, "notes_on_the_results": {"notes": ["The plasma frequency is 3.00 eV in the ab plane and 0.36 along c, with a root mean square of 2.46. On their own k-mesh, these sums have 0.33 states per eV and atom at the Fermi level.", "The resistivity times λ is 16.9 × 10⁻¹⁶ Ω m² in the ab plane and 924 along c, with a harmonic mean of 25.1.", "The remaining notes are on the crystal's structure and ground state.", "Without a U, r²SCAN may turn an insulating nitride with moments into a metal: in our tests HSE06 opened a gap of over 0.3 eV in 12 of 40 such metals."]}, "run_times": {"this_property": ["r²SCAN single point with band energies, 12 runs (16 atoms, 512 k-points, spin-polarised): from 20 s (bands at 56 k-points) to 37 s (bands at 320 k-points) on 16 vCPUs (AMD EPYC), summing to 5.8 min.", "BoltzTraP2, band interpolation and Boltzmann transport, 5 runs (16 atoms, 14 bands): from 4 s (275 irreducible k-points) to 25 s (1,810 irreducible k-points) on 4 vCPUs (AMD EPYC), summing to 47 s.", "Together these used 97 vCPU-minutes."]}}